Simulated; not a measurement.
{"film": "amorphous In–Ga–Zn oxide (In:Ga:Zn = 3:1:1)", "defect": "one H in an oxygen vacancy", "series": "Single H atoms in oxygen vacancies in amorphous In–Ga–Zn oxide (In:Ga:Zn = 3:1:1), from site to site", "method": "Plane-wave PAW DFT in our DFT code, at the one k-point (¼, ¼, ¼) and at the film's own fixed lattice. r²SCAN found the structures, with the middle of a smooth cutoff at 330 eV in the searches and then at 540 eV. HSE06, DD-PBE0 and HISS are single points at those structures, at 510 eV. DD-PBE0 has 1/ε∞ = 0.26 of exact exchange, by the film's calculated ε∞, and HISS is a double range-separated hybrid. An even number of electrons was relaxed without spin, and then tested for a lower magnetic state in r²SCAN, but in the hybrids only at saddles with a narrow gap. \"HSE06, relaxed\" is no single point, but has each structure converged again in HSE06. At each charge DFT relaxed starting structures about the site, and for a full shell that stayed there a learned potential proposed more. The lowest form at the site was taken, which needn't be the lowest in the cell. Where hops were searched, it then settled, step by step, into any lower minimum that it reaches with its electrons kept, either over less than 0.2 eV or, if that minimum is no hop away, by a way no higher than its lowest hop. Values are for the settled form unless they say otherwise. Only forms with the H on metal were searched, and a hydroxyl beside trapped electrons may lie lower. Further electrons count as the defect's if a metal within 4.2 Å of the H has a good share of them, so their trap may be a new bond beside it. Some starts at −1 moved metals or an O by 1 to 3 Å to make room for one, and how fast such a form arises is unknown. The learned potential followed up only the first round of those starts, and only where that gave a new or lower form. A formation energy has the Fermi level at the conduction edge, counts O from ½O₂ and H from ½H₂ at rest, and has Kumagai and Oba's correction for a charge's images. A level (q/q′) is the Fermi level at which those charges tie. Levels are counted from the same method's conduction edge in the perfect cell, with its atoms at rest, so a negative one is in the gap and a positive one in the band. That edge is at Γ, from a 2×2×2 mesh. Electrons that spread over more than a quarter of the atoms are the band's, and give no value. Atoms' shares and charges, lengths and harmonic wavenumbers are r²SCAN's. A free energy adds the ideal gas and three modes for each atom that comes or goes, and no other change in the film's vibrations or edges. To see whether the glass itself had relaxed, each full shell's form was undone, with any missing O put back in the best of up to 25 holes. A form one hop away wasn't, and may include such a gain. It's the end of one of the lowest few hops, and others may end lower. In, Ga and Zn count as bonded to O within 2.65, 2.35 and 2.5 Å, and to H within 2.45, 2.2 and 2.25. A bond to O is broken or made if it passes that by 0.15 Å on both sides. Coordinates are in Å from the O, the vacant site, the H or the middle of two H.", "film's_making": "The film is modelled by 8 cubic, periodic and stoichiometric cells of 168 atoms, with no surface and no hydrogen of their own. A learned potential cooled each from a melt, at 10 K/ps from 1,900 to 700 K, at no pressure. r²SCAN relaxed the cells to zero pressure, though a cube keeps a shear stress of about 1 GPa, and aged them: it put a vacancy (neutral, and +2) or a proton at each O, or a hydride beside each metal atom, relaxed, undid that and relaxed again, and kept any form that was over 0.04 eV lower with no O–O or metal–metal bond. A wider search can still find lower ones. A sputtered or ALD film isn't made so, and its structure may differ.", "known_errors": "At 34 sites r²SCAN's search was repeated with twice the effort and another seed. Of their 60 forms, 49 kept their energy within 0.05 eV. Seven came out lower, by up to 0.4 eV (about 30% of r²SCAN's gap), and four higher, by up to 0.75. Forms in five compositions were relaxed again in cells eight times as large, in r²SCAN at the lower cutoff and with no new search. Some bare vacancies then gave their electrons to the band, and fell by 0.4 to 1.5 eV (30% of r²SCAN's gap or more), so the small cell can hold forms that a film wouldn't. They were all three neutral ones whose filled level lay within 0.3 eV of the conduction edge, three of 13 from there to 0.7, and seven of nine at +1 within 0.6, but none of 13 deeper forms. With electrons kept at the defect, 39 levels moved by 0.05 eV (root mean square; 4% of that gap), and 81 formation energies by 0.06, but 20 others, in which more than five atoms move over 0.5 Å, by 0.18 (15%). At the same structures, 16 r²SCAN levels differed in VASP by 0.04 eV, and 40 formation energies by 0.07 (root mean squares; 3 and 5% of the gap). From each method's conduction edge, 29 levels lay on average 0.57 eV higher in r²SCAN than in the RPA with G₀W₀'s edge, and 0.40 higher in HSE06 (19 and 14% of G₀W₀'s gap). DD-PBE0's and HISS's differed from the RPA's by 2 and 5% of it (root mean squares), though their gaps are 17% wider. Those tests were made before starts that rearrange the film were added at −1. With about twice the starts, that form's energy then stayed within 0.05 eV at 11 of 16 sites, fell at two, by up to 0.7 eV (about half of r²SCAN's gap), and rose at three, by up to 0.5. In cells eight times as large, 20 forms with two electrons trapped beside one H were relaxed again too. Five of the nine whose filled level lay over r²SCAN's conduction edge or within 0.3 eV of it gave them to the band, but none of 11 deeper ones. With their electrons kept, their levels moved by 0.05 eV (root mean square; 3% of r²SCAN's gap). ", "lab_check": "We found no measured thermodynamic level or formation energy of this defect in an amorphous film, so those and their trends with composition are unchecked. In crystalline ZnO, r²SCAN makes H on an O site a shallow donor, as is observed. Five of hydrogen's harmonic wavenumbers in crystalline ZnO and In₂O₃ were 5.3% from measured ones in r²SCAN (root mean square, with the stretches' anharmonicity taken out), which just misses our bar of 5%. This defect's two were 8% low and 5% high. HSE06's gap of amorphous InGaZnO₄ is 21% under measured ones, and DD-PBE0's and HISS's are 8 to 9% over.", "cell": {"atoms": "In42 Ga14 Zn14 O98", "side_Å": 13.01, "film's_density_g/cm³": 6.27}, "site": "cell 4, site 114 (In2Zn), an O that was chosen at random, apart from its cell's others", "that_O_in_the_perfect_film": {"its_metals_(and_how_many_O_each_has)": "Zn at 1.92 Å (4 O), In at 2.06 Å (5 O), In at 2.10 Å (5 O)", "Bader_charge_e": -1.28, "electron's_potential_energy_over_the_mean_at_O_eV": 0.35, "atoms_within_3.5_Å_xyz": "O 0.00 0.00 0.00; Zn -0.20 -0.89 1.69; In 1.25 -0.81 -1.42; In -1.85 0.99 -0.13; O -1.85 0.07 2.04; O -1.59 1.71 -2.09; O 1.37 0.76 -2.75; O -1.69 -2.56 -0.88; O 1.54 -2.76 -0.54; Ga -0.22 -3.26 -0.13; O 3.23 -0.46 -0.60; O -0.41 -2.88 1.68; O -1.86 2.67 1.19; O 2.74 0.88 1.98"}, "cell's_gap_eV": {"r²SCAN": 1.3, "HSE06": 2.39, "DD-PBE0": 3.17, "HISS": 3.3, "HSE06, relaxed": 2.48}, "calculated_static_permittivity_in_the_correction": 13.9, "charges": [{"charge": "+1", "starting_structures": "28", "hydrogen_is": "H on metal", "hydrogen": [{"nearest_O_Å": 2.678, "its_metals": "In at 1.85 Å (4 O), In at 2.04 Å (4 O)", "Bader_charge_e": -0.45}], "from_the_chosen_site_Å": 0.28, "film's_change": {"furthest_move": "Zn by 1.16 Å", "move_over_0.5_Å": "3 Zn and 2 O", "bonds_broken": "1 In–O and 3 Zn–O", "bonds_made": "1 Ga–O and 3 Zn–O"}, "atoms_within_3.5_Å_xyz": "H 0.00 0.00 0.00; In 1.25 -0.82 -1.09; In -1.82 0.92 0.13; O -1.62 0.07 2.13; O -1.50 1.60 -1.81; O 1.46 0.69 -2.47; O -1.59 -2.57 -0.59; O 1.58 -2.73 -0.20; Zn -0.79 -1.46 2.76; O 0.36 -1.86 -2.67; Ga -0.12 -3.32 0.12; O 3.28 -0.55 -0.36; O -1.77 2.62 1.42", "H's_wavenumbers_cm⁻¹": [1471, 700, 521], "formation_energy_eV": {"r²SCAN": 2.57, "HSE06": 2.6, "DD-PBE0": 2.95, "HISS": 3.19, "HSE06, relaxed": 2.63}, "of_which_the_images'_correction_in_r²SCAN_eV": 0.08, "a_lower_form_one_hop_away": {"hop": "from H on metal to a hydroxyl", "barrier_in_r²SCAN_eV": 1.21, "formation_energy_eV": {"r²SCAN": 2.24, "HSE06": 2.33, "DD-PBE0": 2.7, "HISS": 3.2, "HSE06, relaxed": 2.38}}, "to_add_for_a_free_energy_eV": {"for its O, against 0.2 bar of O₂": {"100 °C": -0.38}, "for its H, against 0.05 bar of H₂": {"100 °C": 0.28}, "note": "Those two gases can't be in equilibrium together. In H₂, water sets a far lower potential for O, which wasn't calculated."}}, {"charge": "0", "starting_structures": "7, of which 6 gave electrons to the conduction band", "hydrogen_is": "H on metal", "hydrogen": [{"nearest_O_Å": 2.462, "its_metals": "Zn at 1.74 Å (3 O), In at 1.93 Å (5 O)", "Bader_charge_e": -0.4}], "trapped_electrons": {"of_the_highest_filled_level": "In with 4 O has 29% (and gains 0.51 e), Zn with 3 O has 6% (and gains 0.15 e)", "closest_of_those_metals": "In–Zn at 3.40 Å, against 3.43 in the perfect film"}, "from_the_chosen_site_Å": 1.99, "film's_change": {"furthest_move": "In by 0.36 Å"}, "trapped_electrons'_Kohn–Sham_level_eV": {"r²SCAN": -0.11, "HSE06": -0.59, "DD-PBE0": -1.31, "HISS": -1.12, "HSE06, relaxed": -0.61}, "formation_energy_eV": {"r²SCAN": 4.75, "HSE06": 4.72, "DD-PBE0": 4.75, "HISS": 5.22, "HSE06, relaxed": 4.7}}, {"charge": "−1", "starting_structures": "66, of which 46 gave electrons to the conduction band and 5 went to another place or bonding", "hydrogen_is": "H on metal", "hydrogen": [{"nearest_O_Å": 2.45, "its_metals": "In at 1.81 Å (5 O), Zn at 1.82 Å (3 O)", "Bader_charge_e": -0.41}], "trapped_electrons": {"of_the_highest_filled_level": "In with 3 O has 21% (and gains 0.89 e), Zn with 3 O has 10% (and gains 0.27 e)", "closest_of_those_metals": "In–Zn at 2.80 Å, against 3.43 in the perfect film"}, "from_the_chosen_site_Å": 2.18, "film's_change": {"furthest_move": "In by 0.48 Å", "bonds_made": "1 Ga–O"}, "atoms_within_3.5_Å_xyz": "H 0.00 0.00 0.00; In -1.30 0.75 1.00; Zn -0.47 -1.70 -0.42; O 2.45 -0.07 0.09; O -2.31 -0.98 -0.23; O 0.56 -2.08 1.35; O 0.19 2.37 1.12; Ga 2.22 -1.27 1.46; O -2.29 1.76 -0.72; In 2.22 1.86 1.03; In -2.52 0.12 -2.04; O -0.71 -0.09 3.18; Zn -0.76 3.06 -0.93; In 0.59 -1.58 -3.01", "H's_wavenumbers_cm⁻¹": [1477, 1085, 595], "trapped_electrons'_Kohn–Sham_level_eV": {"r²SCAN": -0.19, "HSE06": -0.78, "DD-PBE0": -1.5, "HISS": -1.3, "HSE06, relaxed": -0.87}, "formation_energy_eV": {"r²SCAN": 4.81, "HSE06": 4.5, "DD-PBE0": 4.19, "HISS": 4.64, "HSE06, relaxed": 4.45}, "of_which_the_images'_correction_in_r²SCAN_eV": 0.09, "to_add_for_a_free_energy_eV": {"for its O, against 0.2 bar of O₂": {"100 °C": -0.38}, "for its H, against 0.05 bar of H₂": {"100 °C": 0.31}, "note": "Those two gases can't be in equilibrium together. In H₂, water sets a far lower potential for O, which wasn't calculated."}}], "level_(+1/−1)_from_the_conduction_edge_eV": {"r²SCAN": 1.12, "HSE06": 0.95, "DD-PBE0": 0.62, "HISS": 0.72, "HSE06, relaxed": 0.91}, "that_level_with_the_lower_forms_one_hop_away_eV": {"r²SCAN": 1.28, "HSE06": 1.08, "DD-PBE0": 0.74, "HISS": 0.72, "HSE06, relaxed": 1.03}, "stable_charge_at_the_conduction_edge,_before_any_hop": {"r²SCAN": "+1", "HSE06": "+1", "DD-PBE0": "+1", "HISS": "+1", "HSE06, relaxed": "+1"}, "those_methods_agree_on_it": true, "formation_energy_of_this_site's_vacancy_with_no_H,_before_any_settling_elsewhere,_by_charge_eV": {"+2": {"r²SCAN": 2.37, "HSE06": 2.62, "DD-PBE0": 3.33, "HISS": 3.76, "HSE06, relaxed": 2.68}, "0": {"r²SCAN": 3.19, "HSE06": 3.15, "DD-PBE0": 3.2, "HISS": 3.73, "HSE06, relaxed": 3.15}}, "energy_of_filling_it_from_H₂,_for_each_H,_with_electrons_at_the_conduction_edge_eV": {"from charge 0 to +1": {"r²SCAN": -0.63, "HSE06": -0.55, "DD-PBE0": -0.25, "HISS": -0.54, "HSE06, relaxed": -0.52}, "from charge +2 to +1": {"r²SCAN": 0.19, "HSE06": -0.02, "DD-PBE0": -0.38, "HISS": -0.57, "HSE06, relaxed": -0.05}}, "notes": ["At charge +1, the film doesn't go back once the defect is undone, but in r²SCAN stays 0.21 eV over where it began.", "At charge 0, in r²SCAN and HSE06, the highest filled level lies over the conduction edge or within 0.6 eV of it, so in a larger cell the band may take its electrons.", "At charge −1, in r²SCAN, the highest filled level lies over the conduction edge or within 0.3 eV of it, so in a larger cell the band may take its electrons."], "note_on_the_runs": "A run of rough relaxations has up to four, with the time of all and the steps of the longest.", "run_times": ["rough r²SCAN relaxations of a search, in our DFT code, 19 runs (168 atoms): 72 to 458 s each on 8 vCPUs (AMD EPYC, Intel Xeon).", "relaxations with a learned potential, and not DFT, 2 runs (168 atoms): 8 to 12 s each on one shared H100.", "rough r²SCAN relaxations of a search, in our DFT code, 30 runs (168 atoms): 137 to 3,443 s each on 4 vCPUs (AMD EPYC, Intel Xeon).", "r²SCAN relaxation and single point, in our DFT code, 4 runs (168 atoms): 171 to 333 s each on 8 vCPUs (AMD EPYC).", "single points in HSE06, DD-PBE0, HISS, with the search for lower states, in our DFT code, 2 runs (168 atoms): 44 to 46 s each on one H200.", "HSE06 relaxation and single point, in our DFT code, 2 runs (168 atoms): 23 to 28 s each on one H200.", "r²SCAN force constants by finite differences, in our DFT code, 3 runs (168 atoms): 166 to 183 s each on 8 vCPUs (AMD EPYC).", "single points in HSE06, DD-PBE0, HISS, with the search for lower states, in our DFT code, 2 runs (168 atoms): 52 to 134 s each on one H100.", "HSE06 relaxation and single point, in our DFT code, 2 runs (168 atoms): 26 to 51 s each on one H100.", "the molecule O₂ in each method, in our DFT code (2 atoms): 46 s on one H200.", "the molecule H₂ in each method, in our DFT code (2 atoms): 46 s on one H200.", "rough r²SCAN relaxations of a search, in our DFT code (168 atoms): 7 s on one H200.", "r²SCAN relaxation and single point, in our DFT code (168 atoms): 14 s on one H200.", "single points in r²SCAN, HSE06, DD-PBE0, HISS, with the search for lower states, in our DFT code (168 atoms): 146 s on one H200.", "single points in HSE06, with the search for lower states, in our DFT code (168 atoms): 36 s on one H200."]}